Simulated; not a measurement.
{"material": "amorphous SiO₂/largely crystalline HfO₂ with an oxide layer of Cs, at 3.6×10¹⁴ cations/cm²", "family": "thinner and thicker dipole layers between amorphous silica and largely crystalline hafnia", "design": {"dopant": "Cs", "codopant": null, "share": 50, "cations": 4}, "added_cations_1e14_per_cm2": {"Cs": 3.63}, "method": "Learned potentials made this structure. NEP89 quenched the two films, and PET-MAD relaxed them, and then, with every mass set to 25 u, melted the middle of the stack at 5000 K, held it at 3200 K for 4.5 ps, cooled it to 1400 K in 9 ps and then to 100 K, and relaxed it. r²SCAN at 500 eV (PAW, Γ point, dipole correction) then relaxed it for up to 12 steps, towards 0.12 eV/Å. Atoms tagged 0 stayed where the potentials put them, and those tagged 2 moved as one body. The undoped stacks' and crystalline oxides' values were calculated beforehand in the DFT code, with the same PAW files. A threshold shift is the vacuum step of a blank, which is the same stack with a layer of HfO₂, less this stack's. The blank's layer has as many cations as this one. What HSE06 adds to the blank is taken from a blank with eight. No cell was tested for whether bonds still join the silica to the hafnia.", "check_against_measurements": "At this dose the method failed its check. With La, Al and Y, mean shifts from the blank were 0.165 V off, where predicting no shift gives 0.166, though the three came out in the measured order. From the stack with no layer, which wasn't the check's zero, they were 0.05 V off. The measured values were interpolated or scaled from other doses, and the other elements and quantities are unchecked at this one. No measured shift was compared for Cs.", "limits": "There is no silicon channel, gate metal or fixed charge, and the layer was put at the interface by hand. The potentials have no explicit long-range electrostatics. PET-MAD's energies favour large dipoles more than r²SCAN's do, so it probably exaggerates differences between layers. The slab's free faces can set its gap. The melt's height is fixed by an assumed volume for each oxide, which the added thickness mostly repeats.", "note": "This is one small glass. Its step scatters from glass to glass by 0.6 to 1.2 V, depending on the layer, so only the mean of many is a prediction. A state's shares are as the DFT code divides it among the atoms, and another division would give other shares.", "zero_of_the_shifts": "The blank only adds HfO₂ to HfO₂, which should shift nothing, yet its vacuum step lies 0.21 ± 0.05 V from that of the stack with no layer, for an unknown cause. So the zero of these shifts is unsure by about that much, and those from the blank were mostly more negative than the measured ones.", "threshold_shift_of_all_cells_V": {"mean": -1.535, "standard_error": 0.116, "cells": 126, "mean_from_the_stack_with_no_layer": -1.317}, "r2SCAN": {"vacuum_step_hafnia_less_silica_eV": -0.748, "slab_gap_eV": 3.639, "highest_filled_state_shares": {"O": 0.93, "Si": 0.0, "Hf": 0.06, "Cs": 0.0}, "lowest_empty_state_shares": {"O": 0.47, "Si": 0.0, "Hf": 0.5, "Cs": 0.03}, "threshold_shift_V": -0.655, "largest_force_left_eV_per_angstrom": 0.063, "dopants": {"Cs": {"effective_coordination_number": 7.05, "oxygen_bond_angstrom": 3.281, "share_of_its_oxygens_on_Si": 0.57, "share_of_its_oxygens_on_Hf": 0.53}}, "Si_O_Si_bridges": 47, "oxygens_on_one_Si": 3, "O_O_bonds": 0}, "structure_from_the_learned_potentials": {"cell_angstrom": [10.5, 10.5, 28.0], "elements": "O O O Si O Si Si Si Si O O O Si O O Si O O Si O Si O O Si O Si O Si O Si O O O O O Si O O Si O Si O O O O O O Si O O O O O O O Si O Si Si Si Si O Si O O O O O Si O O O O Hf O Hf Hf O O O O O O O O O Hf Hf O O O Hf O Hf O O O O Hf O Hf O O O Hf O Hf Hf O O O O Hf Hf Hf O Hf Hf O Hf O O O Hf Hf Hf O O O Hf O Hf O O O O O O O O Hf O O O Cs O O Cs Cs Cs", "tags": "101001111001011111000011000010001111110101010010000100011110101101010100221221221222211121211122222122112111212212211112111122121221112121111222111111", "positions_angstrom": [[2.45, 5.199, 10.129], [8.64, 5.703, 7.282], [2.269, 9.813, 8.848], [5.654, 4.928, 6.472], [6.681, 10.021, 8.581], [6.034, 0.958, 8.913], [0.632, 4.105, 12.702], [1.768, 6.344, 11.176], [1.485, 4.765, 8.92], [6.353, 4.644, 7.918], [8.553, 8.902, 7.164], [1.366, 2.954, 11.745], [1.719, 0.686, 8.263], [8.103, 8.536, 12.34], [6.787, 10.069, 14.114], [8.508, 0.945, 10.512], [4.776, 0.927, 10.02], [9.719, 1.936, 10.569], [2.967, 1.622, 5.694], [2.766, 3.223, 5.383], [8.082, 9.222, 8.661], [2.188, 3.916, 7.752], [7.787, 7.936, 9.655], [0.641, 2.55, 10.369], [8.873, 7.211, 5.135], [7.969, 4.474, 8.129], [9.904, 9.843, 5.123], [2.728, 4.519, 6.336], [0.031, 6.189, 10.745], [0.227, 0.651, 5.664], [0.451, 7.987, 6.504], [4.494, 1.259, 5.2], [9.61, 4.198, 12.097], [9.014, 10.204, 9.57], [8.389, 4.599, 9.668], [2.722, 8.311, 9.114], [1.608, 1.559, 9.589], [5.831, 7.409, 11.545], [8.563, 2.838, 5.741], [4.589, 0.979, 12.944], [8.208, 5.837, 5.711], [7.224, 1.694, 9.801], [2.876, 1.287, 7.288], [8.421, 0.61, 12.115], [8.455, 3.114, 7.355], [5.592, 3.574, 5.607], [1.461, 5.494, 12.605], [9.53, 8.482, 5.95], [0.432, 0.506, 7.279], [6.58, 5.996, 5.664], [1.726, 0.815, 5.002], [1.744, 7.791, 10.293], [4.114, 5.325, 6.598], [0.811, 6.047, 8.29], [7.326, 1.817, 5.326], [7.421, 7.564, 11.212], [3.86, 9.378, 11.735], [4.809, 0.205, 11.555], [4.31, 7.881, 11.234], [1.43, 6.865, 7.038], [7.392, 9.974, 12.658], [1.761, 5.754, 5.887], [9.225, 5.279, 10.939], [0.321, 3.81, 9.441], [8.563, 4.352, 5.055], [3.322, 6.794, 11.883], [5.712, 1.647, 7.439], [4.245, 8.047, 9.616], [5.797, 2.002, 5.868], [7.985, 6.11, 11.579], [2.737, 7.598, 7.669], [9.898, 2.016, 5.36], [8.186, 3.068, 21.185], [9.66, 10.067, 22.57], [1.807, 8.332, 19.373], [9.662, 3.067, 22.57], [1.823, 8.317, 21.466], [6.954, 8.419, 19.357], [0.456, 4.815, 22.937], [2.936, 6.567, 21.182], [8.99, 0.062, 18.202], [5.657, 6.569, 20.988], [8.515, 1.318, 22.998], [3.264, 4.817, 22.996], [8.184, 6.57, 21.186], [1.353, 3.263, 17.146], [5.583, 3.002, 18.858], [2.89, 8.602, 17.332], [0.455, 8.318, 22.94], [9.188, 4.5, 15.754], [5.656, 10.067, 20.989], [5.594, 9.936, 18.718], [6.592, 4.782, 19.318], [0.701, 6.613, 18.761], [0.409, 3.066, 20.982], [5.704, 1.316, 22.945], [2.938, 3.067, 21.181], [8.515, 8.319, 22.998], [4.41, 3.066, 22.572], [3.827, 2.808, 18.228], [7.073, 1.318, 21.474], [3.263, 1.318, 22.995], [3.779, 9.146, 15.565], [1.261, 1.303, 15.637], [7.075, 4.818, 21.472], [6.55, 1.245, 19.24], [6.119, 6.749, 18.789], [0.182, 9.83, 18.845], [0.407, 10.066, 20.983], [9.729, 5.114, 18.612], [0.407, 6.568, 20.983], [8.516, 4.82, 22.997], [7.89, 1.255, 17.144], [7.071, 8.318, 21.475], [1.825, 4.815, 21.466], [6.296, 10.059, 11.458], [2.514, 1.432, 17.205], [4.962, 0.108, 15.02], [9.296, 2.712, 17.795], [4.407, 10.066, 22.573], [9.874, 8.042, 18.477], [8.842, 1.407, 15.478], [1.294, 1.39, 19.186], [8.216, 4.599, 17.361], [1.824, 1.317, 21.466], [9.66, 6.568, 22.569], [1.413, 9.952, 17.283], [5.704, 4.816, 22.942], [1.686, 4.843, 19.413], [4.408, 6.566, 22.572], [5.659, 3.066, 20.988], [10.368, 2.708, 15.731], [0.733, 3.554, 14.165], [3.773, 10.418, 18.235], [3.262, 8.317, 22.994], [4.01, 1.558, 15.816], [0.455, 1.318, 22.937], [6.247, 10.445, 16.833], [1.837, 6.921, 17.125], [6.76, 3.075, 17.209], [0.435, 3.319, 18.891], [2.935, 10.067, 21.182], [8.184, 10.068, 21.185], [5.703, 8.317, 22.947], [8.865, 8.109, 15.642], [4.654, 7.934, 18.215], [7.084, 6.279, 17.17], [3.263, 4.859, 15.428], [5.239, 4.183, 11.239], [1.29, 0.027, 13.096]]}, "structure_after_r2SCAN": {"cell_angstrom": [10.5, 10.5, 28.0], "elements": "O O O Si O Si Si Si Si O O O Si O O Si O O Si O Si O O Si O Si O Si O Si O O O O O Si O O Si O Si O O O O O O Si O O O O O O O Si O Si Si Si Si O Si O O O O O Si O O O O Hf O Hf Hf O O O O O O O O O Hf Hf O O O Hf O Hf O O O O Hf O Hf O O O Hf O Hf Hf O O O O Hf Hf Hf O Hf Hf O Hf O O O Hf Hf Hf O O O Hf O Hf O O O O O O O O Hf O O O Cs O O Cs Cs Cs", "tags": "101001111001011111000011000010001111110101010010000100011110101101010100221221221222211121211122222122112111212212211112111122121221112121111222111111", "positions_angstrom": [[2.46, 5.217, 10.11], [8.64, 5.703, 7.282], [2.276, 9.818, 8.83], [5.654, 4.928, 6.472], [6.681, 10.021, 8.581], [6.046, 0.964, 8.906], [0.655, 4.167, 12.672], [1.782, 6.375, 11.141], [1.484, 4.765, 8.918], [6.353, 4.644, 7.918], [8.553, 8.902, 7.164], [1.389, 2.994, 11.744], [1.719, 0.686, 8.263], [8.094, 8.572, 12.326], [6.756, 10.12, 14.087], [8.522, 0.959, 10.498], [4.78, 0.954, 9.993], [9.746, 1.929, 10.589], [2.967, 1.622, 5.694], [2.766, 3.223, 5.383], [8.082, 9.222, 8.661], [2.188, 3.916, 7.752], [7.793, 7.936, 9.647], [0.659, 2.556, 10.377], [8.873, 7.211, 5.135], [7.969, 4.474, 8.129], [9.904, 9.843, 5.123], [2.728, 4.519, 6.336], [0.034, 6.213, 10.708], [0.227, 0.651, 5.664], [0.451, 7.987, 6.504], [4.494, 1.259, 5.2], [9.636, 4.223, 12.068], [9.016, 10.213, 9.556], [8.396, 4.6, 9.663], [2.736, 8.326, 9.101], [1.619, 1.562, 9.591], [5.839, 7.433, 11.536], [8.563, 2.838, 5.741], [4.604, 1.069, 12.886], [8.208, 5.837, 5.711], [7.246, 1.71, 9.775], [2.876, 1.287, 7.288], [8.398, 0.641, 12.101], [8.455, 3.114, 7.355], [5.592, 3.574, 5.607], [1.462, 5.565, 12.568], [9.53, 8.482, 5.95], [0.432, 0.506, 7.279], [6.58, 5.996, 5.664], [1.726, 0.815, 5.002], [1.745, 7.809, 10.265], [4.114, 5.325, 6.598], [0.811, 6.047, 8.29], [7.326, 1.817, 5.326], [7.428, 7.581, 11.209], [3.869, 9.418, 11.722], [4.811, 0.247, 11.528], [4.328, 7.923, 11.222], [1.43, 6.865, 7.038], [7.371, 10.007, 12.639], [1.761, 5.754, 5.887], [9.232, 5.304, 10.919], [0.326, 3.806, 9.439], [8.563, 4.352, 5.055], [3.332, 6.834, 11.848], [5.712, 1.647, 7.439], [4.258, 8.081, 9.603], [5.797, 2.002, 5.868], [7.998, 6.131, 11.57], [2.737, 7.598, 7.669], [9.898, 2.016, 5.36], [8.136, 3.364, 21.118], [9.609, 10.363, 22.503], [1.788, 8.606, 19.307], [9.611, 3.364, 22.503], [1.772, 8.613, 21.4], [6.915, 8.723, 19.29], [0.405, 5.112, 22.87], [2.885, 6.863, 21.115], [8.981, 0.362, 18.127], [5.606, 6.865, 20.921], [8.464, 1.615, 22.931], [3.213, 5.114, 22.929], [8.134, 6.867, 21.119], [1.319, 3.516, 17.082], [5.549, 3.296, 18.786], [2.846, 8.846, 17.304], [0.404, 8.614, 22.873], [9.158, 4.759, 15.684], [5.605, 10.364, 20.922], [5.545, 10.217, 18.677], [6.576, 5.073, 19.245], [0.651, 6.892, 18.71], [0.358, 3.363, 20.915], [5.653, 1.613, 22.878], [2.887, 3.364, 21.114], [8.464, 8.616, 22.932], [4.359, 3.362, 22.505], [3.814, 3.083, 18.126], [7.022, 1.615, 21.407], [3.212, 1.614, 22.928], [3.746, 9.346, 15.514], [1.17, 1.517, 15.617], [7.024, 5.114, 21.405], [6.512, 1.532, 19.162], [6.108, 7.045, 18.723], [0.152, 10.119, 18.789], [0.356, 10.362, 20.916], [9.699, 5.399, 18.523], [0.356, 6.864, 20.916], [8.465, 5.116, 22.93], [7.833, 1.539, 17.106], [7.02, 8.615, 21.408], [1.774, 5.112, 21.4], [6.288, 10.084, 11.428], [2.481, 1.678, 17.132], [4.953, 0.281, 15.0], [9.244, 2.997, 17.749], [4.356, 10.363, 22.506], [9.835, 8.334, 18.456], [8.741, 1.688, 15.422], [1.27, 1.671, 19.127], [8.176, 4.883, 17.285], [1.773, 1.614, 21.399], [9.61, 6.864, 22.502], [1.377, 10.193, 17.22], [5.654, 5.113, 22.875], [1.642, 5.129, 19.346], [4.357, 6.862, 22.505], [5.608, 3.363, 20.921], [10.306, 2.943, 15.706], [0.753, 3.71, 14.156], [3.726, 10.674, 18.177], [3.212, 8.614, 22.927], [3.953, 1.747, 15.712], [0.404, 1.614, 22.87], [6.206, 10.714, 16.783], [1.777, 7.184, 17.058], [6.715, 3.368, 17.139], [0.404, 3.603, 18.822], [2.884, 10.364, 21.115], [8.133, 10.365, 21.118], [5.652, 8.614, 22.88], [8.916, 8.394, 15.625], [4.63, 8.202, 18.151], [7.076, 6.587, 17.103], [3.211, 5.107, 15.353], [5.193, 4.153, 11.239], [1.348, 0.07, 13.225]]}, "run_times": ["melt and quench of 2 cells with the learned potential PET-MAD, 64 runs (150 atoms): 2,106 to 4,467 s each on 4 vCPUs (AMD EPYC, Intel Xeon).", "r²SCAN relaxation, 127 runs (150 atoms): 109 to 1,030 s each on 16 vCPUs (AMD EPYC, Intel Xeon).", "HSE06 single point, 4 runs (150 atoms): 405 to 669 s each on 16 vCPUs (AMD EPYC, Intel Xeon)."]}